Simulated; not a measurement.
{"material": "amorphous SiO₂/largely crystalline HfO₂ with an oxide layer of 50% Al and 50% Ce, at 10.9×10¹⁴ cations/cm²", "family": "thinner and thicker dipole layers between amorphous silica and largely crystalline hafnia", "design": {"dopant": "Al", "codopant": "Ce", "share": 50, "cations": 12}, "added_cations_1e14_per_cm2": {"Al": 5.44, "Ce": 5.44}, "method": "Learned potentials made this structure. NEP89 quenched the two films, and PET-MAD relaxed them, and then, with every mass set to 25 u, melted the middle of the stack at 5000 K, held it at 3200 K for 4.5 ps, cooled it to 1400 K in 9 ps and then to 100 K, and relaxed it. r²SCAN at 500 eV (PAW, Γ point, dipole correction) then relaxed it for up to 12 steps, towards 0.12 eV/Å. Atoms tagged 0 stayed where the potentials put them, and those tagged 2 moved as one body. The undoped stacks' and crystalline oxides' values were calculated beforehand in the DFT code, with the same PAW files. A threshold shift is the vacuum step of a blank, which is the same stack with a layer of HfO₂, less this stack's. The blank's layer has as many cations as this one. What HSE06 adds to the blank is taken from a blank with eight. No cell was tested for whether bonds still join the silica to the hafnia.", "check_against_measurements": "At this dose the method failed its check. With La, Al and Y, mean shifts from the blank were 0.37 V off, where predicting no shift gives 0.29, though the three came out in the measured order. From the stack with no layer, which wasn't the check's zero, they were 0.20 V off. The measured values were interpolated or scaled from other doses, and the other elements and quantities are unchecked at this one. Measured with Al alone, in other stacks: +40 mV for each 10¹⁴/cm² (Suarez-Segovia et al., IEEE Electron Device Letters), and +0.12 V for 0.56 nm of its oxide (Zheng et al., IEEE Transactions on Electron Devices, 2022). No measured shift was compared for Ce.", "limits": "There is no silicon channel, gate metal or fixed charge, and the layer was put at the interface by hand. The potentials have no explicit long-range electrostatics. PET-MAD's energies favour large dipoles more than r²SCAN's do, so it probably exaggerates differences between layers. The slab's free faces can set its gap. The melt's height is fixed by an assumed volume for each oxide, which the added thickness mostly repeats.", "note": "This is one small glass. Its step scatters from glass to glass by 0.6 to 1.2 V, depending on the layer, so only the mean of many is a prediction. A state's shares are as the DFT code divides it among the atoms, and another division would give other shares.", "zero_of_the_shifts": "The blank only adds HfO₂ to HfO₂, which should shift nothing, yet its vacuum step lies 0.41 ± 0.05 V from that of the stack with no layer, for an unknown cause. So the zero of these shifts is unsure by about that much, and those from the blank were mostly more negative than the measured ones.", "threshold_shift_of_all_cells_V": {"mean": -0.475, "standard_error": 0.065, "cells": 122, "mean_from_the_stack_with_no_layer": -0.058}, "r2SCAN": {"vacuum_step_hafnia_less_silica_eV": -0.851, "slab_gap_eV": 1.185, "highest_filled_state_shares": {"O": 0.95, "Si": 0.0, "Hf": 0.04, "Al": 0.0, "Ce": 0.0}, "lowest_empty_state_shares": {"O": 0.03, "Si": 0.0, "Hf": 0.0, "Al": 0.0, "Ce": 0.96}, "threshold_shift_V": -0.618, "largest_force_left_eV_per_angstrom": 1.231, "dopants": {"Al": {"effective_coordination_number": 4.36, "oxygen_bond_angstrom": 1.825, "share_of_its_oxygens_on_Si": 0.27, "share_of_its_oxygens_on_Hf": 0.69}, "Ce": {"effective_coordination_number": 5.37, "oxygen_bond_angstrom": 2.257, "share_of_its_oxygens_on_Si": 0.2, "share_of_its_oxygens_on_Hf": 0.73}}, "Si_O_Si_bridges": 42, "oxygens_on_one_Si": 12, "O_O_bonds": 0}, "structure_from_the_learned_potentials": {"cell_angstrom": [10.5, 10.5, 30.0], "elements": "O O Si O O O O O O O Si O O O Si Si O O Si Si O O Si Si O O Si O Si Si O Si Si Si Si Si O Si Si O Si O Si O O O O O Si O O O O O O Si O O O O O O O Si O O Si O O O O O O Hf Hf Hf O O O Hf O O O O O Hf O O O Hf Hf Hf O O O Hf O O O O O Hf O O O O O O O Hf O O O O Hf O Hf O O Hf Hf O O O Hf O O O O O Hf O Hf Hf Hf Hf O Hf O O O Hf O Hf O O Al O Al O Ce O O Ce O O Ce Ce Al Al Ce O O O Al O Ce O O O Al O O O O O O", "tags": "101000101101001011110110100000111000111111111010111100001000001000010111221122212111221111121222212112122121221211111212211122222221111211122221111111111111111111111111111111111", "positions_angstrom": [[8.219, 9.003, 9.777], [10.096, 2.97, 5.99], [0.761, 9.196, 10.942], [10.276, 7.886, 8.113], [8.275, 9.634, 7.469], [0.673, 5.413, 7.231], [7.924, 6.216, 10.566], [6.567, 9.819, 5.324], [1.198, 6.255, 9.639], [8.778, 10.406, 11.836], [7.968, 6.648, 6.338], [8.37, 9.197, 15.26], [10.433, 0.871, 7.534], [6.603, 4.826, 8.33], [6.372, 4.683, 14.186], [10.237, 1.318, 5.979], [1.944, 9.045, 19.148], [9.478, 1.653, 13.472], [7.524, 9.814, 11.028], [2.324, 5.482, 10.521], [8.426, 7.992, 5.483], [3.521, 1.876, 11.055], [9.25, 4.431, 14.759], [3.906, 7.888, 7.888], [3.621, 6.392, 10.64], [9.047, 0.356, 5.355], [1.273, 0.52, 8.365], [5.052, 3.951, 6.509], [8.095, 9.594, 5.856], [8.754, 8.41, 8.421], [7.899, 4.215, 13.841], [3.684, 7.979, 10.905], [3.132, 2.586, 9.627], [2.573, 0.771, 5.825], [4.541, 2.48, 6.96], [5.128, 10.182, 5.99], [2.202, 8.582, 11.264], [9.84, 1.072, 12.038], [8.554, 7.384, 11.616], [8.894, 6.878, 13.095], [6.982, 4.969, 9.943], [4.545, 8.202, 12.232], [0.665, 4.151, 12.357], [2.711, 4.114, 9.766], [10.211, 4.33, 11.033], [2.347, 10.496, 7.261], [9.397, 3.14, 15.742], [4.578, 6.407, 7.74], [9.447, 3.35, 10.003], [7.857, 3.578, 10.244], [5.69, 4.516, 10.775], [9.756, 1.876, 10.602], [7.896, 7.128, 7.908], [5.435, 1.147, 6.672], [3.135, 2.264, 6.164], [9.962, 4.317, 6.952], [6.474, 0.464, 10.706], [4.354, 2.448, 8.566], [2.32, 7.533, 7.65], [6.473, 6.124, 5.981], [8.878, 5.3, 6.228], [1.109, 0.936, 5.144], [4.115, 8.524, 9.406], [0.96, 6.769, 8.125], [9.624, 3.639, 8.398], [4.681, 8.892, 6.875], [5.628, 5.337, 7.132], [1.811, 1.831, 9.104], [3.78, 10.468, 5.066], [10.068, 8.117, 11.195], [0.794, 0.138, 11.914], [0.858, 9.896, 9.468], [5.755, 5.704, 22.924], [7.01, 2.202, 24.505], [8.094, 7.291, 14.893], [6.224, 2.032, 20.848], [8.478, 5.706, 23.11], [5.756, 2.203, 22.923], [5.718, 0.454, 24.88], [3.311, 7.448, 19.644], [5.716, 7.459, 24.88], [4.328, 3.94, 17.583], [9.082, 5.769, 15.663], [7.137, 3.857, 21.11], [0.463, 3.955, 24.872], [9.594, 7.455, 23.398], [5.014, 2.159, 19.239], [2.395, 5.606, 19.536], [5.344, 3.876, 13.293], [6.914, 9.689, 16.506], [0.688, 2.228, 20.672], [7.012, 9.201, 24.505], [7.799, 2.229, 19.311], [3.23, 2.206, 23.119], [5.759, 9.2, 22.922], [9.593, 3.955, 23.397], [0.464, 0.454, 24.872], [1.835, 0.488, 20.847], [8.48, 9.204, 23.111], [4.658, 4.023, 21.226], [7.474, 1.207, 15.921], [4.342, 7.458, 23.41], [2.881, 7.033, 17.577], [8.16, 7.453, 24.928], [2.905, 3.955, 24.932], [9.846, 7.397, 21.244], [5.717, 3.957, 24.88], [1.866, 3.838, 21.11], [8.158, 3.955, 24.924], [1.755, 9.204, 24.505], [9.814, 9.245, 19.337], [0.463, 7.455, 24.872], [0.042, 6.25, 18.975], [2.227, 2.45, 19.085], [6.187, 5.677, 20.785], [7.096, 7.576, 20.5], [3.519, 3.974, 19.594], [0.506, 5.699, 22.916], [0.22, 7.933, 17.024], [1.756, 5.702, 24.504], [7.012, 5.705, 24.505], [10.314, 1.042, 18.754], [4.693, 0.442, 21.26], [9.775, 4.01, 21.308], [9.593, 0.456, 23.399], [3.228, 9.207, 23.119], [2.904, 0.455, 24.934], [3.229, 5.706, 23.118], [0.503, 2.203, 22.917], [8.159, 0.453, 24.927], [4.344, 0.456, 23.411], [9.768, 0.58, 21.224], [0.459, 9.884, 17.536], [0.686, 9.179, 20.843], [5.879, 9.193, 20.839], [4.345, 3.957, 23.408], [1.883, 7.475, 21.113], [4.777, 0.395, 14.519], [4.917, 5.898, 19.226], [0.505, 9.2, 22.917], [8.476, 2.204, 23.111], [1.757, 2.204, 24.504], [2.902, 7.455, 24.933], [0.788, 5.65, 20.836], [10.319, 0.651, 16.118], [7.736, 9.98, 18.238], [1.128, 6.444, 17.494], [7.285, 8.432, 11.89], [8.576, 3.814, 19.93], [6.374, 6.374, 14.007], [4.701, 6.084, 16.772], [10.189, 3.492, 19.06], [5.103, 0.671, 16.521], [6.109, 2.594, 17.242], [3.093, 0.658, 13.626], [7.826, 5.357, 19.315], [8.711, 7.357, 18.969], [0.664, 2.78, 17.332], [9.073, 1.423, 15.173], [4.995, 7.592, 13.799], [5.914, 2.488, 11.653], [4.013, 6.718, 14.964], [1.206, 2.637, 12.389], [5.515, 9.078, 14.674], [2.288, 1.31, 12.276], [4.633, 7.448, 21.308], [3.304, 0.412, 19.135], [4.672, 9.057, 19.211], [1.213, 4.744, 16.922], [6.818, 7.576, 16.668], [8.702, 0.46, 19.568], [7.217, 0.216, 20.71], [0.008, 4.528, 13.762], [2.159, 0.44, 17.35], [1.845, 5.203, 12.036], [6.012, 1.274, 13.338], [6.154, 4.414, 15.789]]}, "structure_after_r2SCAN": {"cell_angstrom": [10.5, 10.5, 30.0], "elements": "O O Si O O O O O O O Si O O O Si Si O O Si Si O O Si Si O O Si O Si Si O Si Si Si Si Si O Si Si O Si O Si O O O O O Si O O O O O O Si O O O O O O O Si O O Si O O O O O O Hf Hf Hf O O O Hf O O O O O Hf O O O Hf Hf Hf O O O Hf O O O O O Hf O O O O O O O Hf O O O O Hf O Hf O O Hf Hf O O O Hf O O O O O Hf O Hf Hf Hf Hf O Hf O O O Hf O Hf O O Al O Al O Ce O O Ce O O Ce Ce Al Al Ce O O O Al O Ce O O O Al O O O O O O", "tags": "101000101101001011110110100000111000111111111010111100001000001000010111221122212111221111121222212112122121221211111212211122222221111211122221111111111111111111111111111111111", "positions_angstrom": [[7.978, 8.947, 9.729], [10.096, 2.97, 5.99], [0.768, 9.117, 10.846], [10.276, 7.886, 8.113], [8.275, 9.634, 7.469], [0.673, 5.413, 7.231], [7.862, 6.108, 10.615], [6.567, 9.819, 5.324], [1.242, 6.25, 9.634], [8.926, 10.232, 11.631], [7.968, 6.648, 6.338], [8.506, 9.585, 14.831], [10.433, 0.871, 7.534], [6.603, 4.826, 8.33], [6.63, 5.043, 14.092], [10.237, 1.318, 5.979], [2.169, 9.138, 18.441], [9.301, 1.663, 13.172], [7.502, 9.714, 11.107], [2.396, 5.479, 10.477], [8.426, 7.992, 5.483], [3.586, 1.902, 11.08], [9.352, 4.363, 14.613], [3.906, 7.888, 7.888], [3.677, 6.416, 10.628], [9.047, 0.356, 5.355], [1.273, 0.52, 8.365], [5.052, 3.951, 6.509], [8.095, 9.594, 5.856], [8.754, 8.41, 8.421], [8.013, 4.296, 13.678], [3.724, 8.016, 10.863], [3.177, 2.585, 9.638], [2.573, 0.771, 5.825], [4.541, 2.48, 6.96], [5.128, 10.182, 5.99], [2.211, 8.532, 11.244], [9.85, 1.001, 11.832], [8.638, 7.267, 11.563], [9.25, 6.834, 12.981], [6.938, 4.828, 9.954], [4.727, 8.362, 12.037], [0.748, 4.055, 12.244], [2.748, 4.117, 9.704], [10.251, 4.255, 10.975], [2.347, 10.496, 7.261], [9.439, 2.99, 15.485], [4.578, 6.407, 7.74], [9.436, 3.3, 9.963], [7.868, 3.505, 10.252], [5.636, 4.27, 10.731], [9.784, 1.791, 10.411], [7.896, 7.128, 7.908], [5.435, 1.147, 6.672], [3.135, 2.264, 6.164], [9.962, 4.317, 6.952], [6.441, 0.403, 11.259], [4.354, 2.448, 8.566], [2.32, 7.533, 7.65], [6.473, 6.124, 5.981], [8.878, 5.3, 6.228], [1.109, 0.936, 5.144], [4.101, 8.57, 9.364], [0.96, 6.769, 8.125], [9.624, 3.639, 8.398], [4.681, 8.892, 6.875], [5.628, 5.337, 7.132], [1.854, 1.772, 9.176], [3.78, 10.468, 5.066], [10.058, 8.018, 10.939], [0.799, 0.078, 11.783], [0.883, 9.827, 9.39], [5.972, 5.704, 22.195], [7.226, 2.202, 23.776], [8.856, 7.56, 14.825], [6.512, 2.042, 20.217], [8.695, 5.706, 22.381], [5.972, 2.202, 22.194], [5.934, 0.453, 24.151], [3.507, 7.436, 18.918], [5.933, 7.459, 24.15], [4.125, 3.625, 16.777], [9.329, 5.676, 15.553], [7.356, 3.87, 20.44], [0.68, 3.954, 24.143], [9.811, 7.454, 22.669], [5.26, 2.335, 18.631], [2.573, 5.59, 18.793], [5.466, 4.33, 13.261], [6.954, 9.707, 16.203], [0.928, 2.164, 19.956], [7.229, 9.201, 23.776], [8.12, 2.136, 18.754], [3.447, 2.205, 22.39], [5.975, 9.199, 22.193], [9.809, 3.954, 22.668], [0.68, 0.454, 24.143], [2.092, 0.473, 20.198], [8.696, 9.203, 22.382], [4.839, 4.081, 20.553], [7.613, 1.171, 15.787], [4.559, 7.457, 22.681], [2.723, 7.202, 16.835], [8.376, 7.452, 24.199], [3.121, 3.954, 24.203], [10.075, 7.413, 20.51], [5.933, 3.956, 24.151], [2.091, 3.803, 20.366], [8.374, 3.954, 24.195], [1.971, 9.203, 23.776], [10.042, 9.223, 18.528], [0.679, 7.454, 24.143], [0.206, 6.28, 18.224], [2.436, 2.332, 18.379], [6.307, 5.633, 20.041], [7.293, 7.494, 19.922], [3.659, 3.932, 18.968], [0.722, 5.698, 22.187], [0.123, 7.936, 16.036], [1.973, 5.702, 23.775], [7.228, 5.704, 23.776], [10.642, 0.981, 18.035], [4.927, 0.425, 20.466], [10.004, 4.042, 20.563], [9.81, 0.455, 22.67], [3.444, 9.207, 22.39], [3.12, 0.455, 24.205], [3.445, 5.706, 22.389], [0.719, 2.202, 22.188], [8.376, 0.453, 24.198], [4.56, 0.455, 22.682], [10.03, 0.518, 20.485], [0.776, 9.84, 16.846], [0.888, 9.173, 20.113], [6.208, 9.194, 20.074], [4.561, 3.957, 22.679], [2.101, 7.484, 20.363], [4.192, 0.231, 14.821], [5.011, 5.763, 18.406], [0.721, 9.199, 22.188], [8.692, 2.203, 22.382], [1.973, 2.204, 23.775], [3.119, 7.454, 24.204], [0.974, 5.664, 20.091], [10.678, 0.646, 15.483], [7.621, 9.818, 18.107], [1.073, 6.442, 16.687], [7.401, 8.324, 12.006], [8.787, 3.805, 19.237], [6.774, 6.677, 13.986], [4.061, 5.653, 15.972], [10.418, 3.473, 18.327], [5.277, 0.594, 16.604], [6.192, 2.617, 16.58], [2.945, 0.363, 13.412], [7.97, 5.311, 18.617], [8.784, 7.335, 18.342], [0.933, 2.8, 16.645], [9.134, 1.155, 14.843], [5.377, 7.776, 13.536], [5.797, 2.515, 12.076], [4.118, 6.692, 14.238], [1.23, 2.526, 12.299], [5.421, 9.147, 14.732], [2.281, 1.183, 12.122], [4.842, 7.432, 20.54], [3.66, 0.412, 18.554], [4.9, 9.006, 18.484], [1.626, 4.82, 16.12], [7.522, 7.739, 16.378], [8.887, 0.414, 19.005], [7.494, 0.27, 20.356], [0.135, 4.42, 13.66], [2.628, 0.155, 16.359], [1.938, 5.107, 11.977], [5.316, 1.765, 14.058], [6.32, 4.648, 15.663]]}, "run_times": ["melt and quench of 2 cells with the learned potential PET-MAD, 64 runs (177 atoms): 2,208 to 4,843 s each on 4 vCPUs (AMD EPYC, Intel Xeon).", "r²SCAN relaxation, 127 runs (177 atoms): 506 to 12,526 s each on 16 vCPUs (AMD EPYC, Intel Xeon).", "HSE06 single point, 4 runs (177 atoms): 598 to 713 s each on 16 vCPUs (AMD EPYC).", "r²SCAN relaxation, with no result as it passed its time limit: 21,604 s on 16 vCPUs (AMD EPYC)."]}